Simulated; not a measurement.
{"formula": "MgGa2Te4", "space_group": "P-42m", "property": "band gap", "method": {"name": "HSE06, without phonons or spin–orbit coupling, but for the values that name the coupling", "program": "dft", "known_error": "In our tests on 150 semiconductors to which it gave 1 to 4 eV, HSE06 missed the measured gap by 0.3 eV on average, and was up to about 1 eV too narrow in ionic ones."}, "notes": ["The change that spin–orbit coupling makes to the gap is from HSE06 made self-consistent with it.", "In our tests on 16 gaps under 4 eV, HSE06 with the coupling was 0.2 eV narrower than measured on average, and it can be 1 eV narrower in an ionic crystal.", "Coordinates of k are in the reciprocal axes of the conventional cell."], "caution": "The crystal's structure or ground state is in some doubt; see the notes after the results.", "values": {"band_gap_eV": 1.48, "gap_type": "direct", "valence_top_at": "Γ", "conduction_bottom_at": "Γ", "least_direct_gap_eV": 1.48, "band_gap_with_spin_orbit_eV": 1.21, "least_direct_gap_with_spin_orbit_eV": 1.21}, "structure": {"cell": {"a": 5.962, "c": 6.263}, "sites": [["Mg", "1a", 0, 0, 0], ["Ga", "2f", 0.5, 0, 0.5], ["Te", "4n", 0.2722, 0.2722, 0.2463]], "relaxed_in": "r²SCAN+rVV10", "starting_structure": "a calculated one from the Alexandria database"}, "ground_state": {"method": "r²SCAN+rVV10", "program": "dft", "energy_above_hull_meV_per_atom": 20, "band_gap_eV": 1.07, "band_gap_with_spin_orbit_eV": 0.84, "magnetic_order": "none"}, "notes_on_the_results": {"notes": ["The valence bands are as high at a point near k = (0.2, 0.2, 0), to within 0.01 eV.", "The remaining notes are on the crystal's structure and ground state.", "The crystal lies 20 meV per atom above another structure of this formula, one built by analogy with a form of ZnGa₂Te₄, in space group I-4."]}, "run_times": {"this_property": ["HSE06 single point with band energies, 2 runs (7 atoms): 10 s (3×3×3 k-mesh, bands at 1 k-point) and 27 s (5×5×5 k-mesh, bands at 3 k-points) on 16 vCPUs.", "HSE06+SOC single point with band energies (7 atoms, 3×3×3 k-mesh, bands at 1 k-point): 73 s on 16 vCPUs (AMD EPYC).", "Together these used 29 vCPU-minutes."]}}